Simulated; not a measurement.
{"title": "A matched pair for the selective deposition of HfO₂: HfI₄, with SiMe₃(NMe₂) as the inhibitor, on W(110) and on SiO₂", "precursor": "HfI₄ [hafnium tetraiodide]", "inhibitor": "SiMe₃(NMe₂) [(dimethylamino)trimethylsilane]", "co-reactant": "H₂O [water]", "series": ["Selective deposition: each precursor, after SiMe₃(NMe₂) [(dimethylamino)trimethylsilane], on two surfaces. The first is bare W(110), and the second is amorphous SiO₂ with 4.1 OH per nm²", "Selective deposition: HfI₄ [hafnium tetraiodide], after each inhibitor, on two surfaces. The first is bare W(110), and the second is amorphous SiO₂ with 4.1 OH per nm²"], "method": "Plane-wave PAW DFT, on periodic slabs. Learned potentials quenched any glass and proposed the poses and paths, and r²SCAN+rVV10 refined the lowest, so it gives the structures, bond lengths and charges. The other functionals' energies are single points on those structures, with hybrids only where the slab has a gap. A lower pose or path may exist, and only a few sorts of first reaction were searched. On a layer those were up to three sorts at what is left of the surface, and one attack on the inhibitor.", "known_errors": "Such calculations failed our test of whether they predict a measured selectivity. A kinetic rule, which we fixed beforehand, turned their energies into a call of growth on one surface, on the other, or with no selectivity. It was right for 22 of 50 published cases (44%), where always saying “no selectivity” is right for 25. Of the 25 selective cases it got 6 and had 3 backwards, and it called 9 of the other 25 selective. Where all the functionals agreed it was right for 19 of 38. On 24 further cases it got 11, as does that same guess. This tests the slabs, the energies and that rule together, and says nothing of any one energy's accuracy. The simpler comparisons of rates that are given here weren't tested themselves, and neither they nor the methods' agreement should be read as a forecast of whether or where a film grows. Each surface is one small, ideal patch, which is taken to stay as it is. A rate is that of the most reactive site that was found, however scarce, so a face with few such sites can seem as reactive as one with many. Steps, grain boundaries, dirt, later reactions, the precursor's decomposition in the gas and the growth of nuclei are left out, so a ratio of first steps' rates isn't a film's selectivity. This method's transition states missed our check against measurements: r²SCAN+rVV10 put 18 of 19, mostly of small molecules on silicon and metals, lower against the gas than experiments do, and was off by 0.38 eV on average (76% of their mean size, or 3.7 decades in a rate at 250 °C), and rev-vdW-DF2 by 0.30 eV (59%). A second check judged r²SCAN+rVV10's mean errors by pass marks that we fixed beforehand. Its measurements are mostly of small molecules, and its desorptions mostly of weakly bound ones, near 200 K. The 55 free-energy barriers to desorption from metals were 22% off, mostly too high, which passes, but is no better than guessing one value for all (rev-vdW-DF2 was 30% off, mostly too low, and misses). Without Au and Ag r²SCAN+rVV10's error is 32%, which would miss. The 31 on bare oxides and graphite were 18% off, which passes (rev-vdW-DF2 was 29% off, and misses). The 20 prefactors of desorption were 1.5 decades off, mostly too high, which only just passes, but is no better than guessing one value for all. The 16 free-energy barriers to a first reaction on metals were 26% off, mostly too low, which misses (rev-vdW-DF2 was 26% off, mostly too low, and misses). The 14 free-energy barriers to a layer's decomposition on metals were 51% off, mostly too high, which misses, and is no better than guessing one value for all (rev-vdW-DF2 was 50% off, and misses). The worst was four times too high, in a perfect layer that left its fragments no free site, and 3 more layers gave no value. The 10 chances that a precursor reacts at a collision were 4.2 decades off, too high in 8, which misses, and is no better than guessing one value for all (rev-vdW-DF2 was 4.0 decades off, too high in 8, and misses). About half of those references are our estimates from the dose that saturates a face, whereas the calculation is for its best site. The 12 chances that H₂ or CH₄ reacts at a collision with a metal were 1.6 decades off, too high in 12, which passes (rev-vdW-DF2 was 1.0 decades off, too high in 10, and passes). The 43 full layers' densities were 27% off, which misses. On metals the outcome was right for 42 of 43 molecules that react on heating, and 18 of 27 that leave whole, which misses. Another 5 of its slowest cases hadn't ended. No rate was checked for a precursor of Mo, Ru or Hf, on a native oxide, or for any precursor on a layer. The SiO₂ slab isn't in its lowest form. The values here count from the slab as it was prepared, unless they say otherwise.", "definitions": "Energies are electronic ones, in eV, with no zero-point term. A binding energy, a top and a reaction energy count from the surface and the molecule apart, and are negative where they lie lower. A reaction's top is its highest saddle, or what stands in for one, and its products may lie higher still. Its barrier is that top above the whole molecule's bound state, as it's given. No barrier was searched between that state and the gas or a path's start, so the desorption barrier is taken as the binding's size. A reaction's values are those of the site where its path was followed, and its product may lie lower at another. A table of the fastest reaction's rates takes each method's own fastest at each temperature. But on a layer each reaction's way in from the gas was followed too, and gives the top where it's the harder step. A layer's loss counts from the intact layer, with any co-reactant apart. It's that of one of the better-held molecules, so a weaker one may go sooner, and the last ones later. A method that has no value for it is given r²SCAN+rVV10's in the fates. Those and the uptakes are a freshly dosed layer's, before any co-reactant. A star marks what is bound to the surface, and ·H a molecule or ligand that has taken up a hydrogen.", "rates": {"about": "Rates are by transition-state theory, from each named method's energies on r²SCAN+rVV10's structures, with a value for each temperature. The spread is the range of the methods' logarithms. rev-vdW-DF2 and optB88-vdW are close kin, so their agreement shows little. Gases are ideal, with their translation, rigid rotation, symmetry number and spin. Calculated vibrations are r²SCAN+rVV10's harmonic ones, of the whole molecule and of the surface's light atoms that it engages. A small imaginary one counts as real, and any under 50 cm⁻¹ is raised to that. Vibrations from the clean face are r²SCAN+rVV10's harmonic ones for the same sort of state without the inhibitor, so they leave out any entropy that crowding takes. Estimated vibrations come from a rule of ours, which turns a gas's rigid motions into soft vibrations and is fitted to calculated ones, so their prefactors are only typical ones. On 919 calculated states, most of them outside that fit, it misses the free energy's thermal part by 12% on average (about 13-fold in a rate at 280 °C), and by far more with bulky ligands, so it's shifted to match a like calculated state where there is one. Every site is taken to cover 0.2 nm², to match the calculated one, to ignore its neighbours and to trap each molecule that strikes it while it's empty. Desorption follows from that by detailed balance. “At once” marks a constant over kT/h, about 10¹³ s⁻¹, where this theory fails and no spread is given. A reaction's rate is how fast an unreacted site is converted for good, if that were its only reaction. A product can fall back until its by-product leaves, or until a further step uses it up, which is assumed to take a second. Only the time that a site spends unreacted is counted, so a rate can exceed that step's. A layer's group that leaves as a molecule counts as lost only once it's in the gas. An H atom that splits off an arriving molecule on a metal is assumed not to return. The rate includes the wait for a molecule, so it can't exceed the collisions, and methods that all reach that limit may still differ on the barrier. Tunnelling, other conformers and a weakly bound molecule's free gliding are left out, so the spread isn't the whole error. These are single steps on an ideal face, and not rates of growth.", "celsius": [150, 250, 350], "pressures_Pa": {"precursor": 10, "inhibitor": 100, "co-reactant": 100}}, "surfaces": {"W(110)": {"is": "bare W(110)", "work_function_eV": {"r²SCAN+rVV10": 4.99}}, "SiO₂": {"is": "amorphous SiO₂ with 4.1 OH per nm²", "note": "This is one patch of 1.5 nm² of one glass, whose sites differ from each other and from other patches'. It has strained small rings, and hollows about 5 Å deep.", "its_form_here": "These are the values of another form of the surface, 0.02 eV below the prepared one in r²SCAN+rVV10, to which it relaxed once a molecule was taken off.", "slab's_band_edges_from_the_vacuum_eV": {"r²SCAN+rVV10": {"highest_filled": -7.92, "lowest_empty": -1.74}, "HSE06-D3(BJ)": {"highest_filled": -8.86, "lowest_empty": -1.55}}}}, "precursor_on_the_clean_surfaces": {"W(110)": {"cell": "1.13 nm², 64 atoms before the gas, 3×3 k-points and 510 eV", "whole_molecule": {"held_by": "4 bonds between its Hf and the face's W and 8 bonds between its I and the face's W", "shortest_distances_Å": {"its Hf to the face's W": 2.75, "its I to the face's W": 2.88}, "its_most_stretched_bond": "Hf–I, by 20%", "bader_charge_of_the_bound_molecule_e": -0.61, "binding_energy_eV": {"r²SCAN+rVV10": -5.53, "rev-vdW-DF2": -4.93, "optB88-vdW": -4.64, "spread": "0.89 eV (16%)"}, "vibrations": "calculated", "desorption": {"log10_prefactor_per_second_at_250_C": 18.0, "log10_rate_constant_per_second": {"r²SCAN+rVV10": [-46.6, -34.3, -25.9], "rev-vdW-DF2": [-39.4, -28.4, -21.0], "optB88-vdW": [-36.0, -25.7, -18.7], "spread": [10.6, 8.6, 7.2]}}}, "fastest_reaction_by_r²SCAN+rVV10_at_250_C": {"equation": "HfI₄ → HfI₃* + I*", "doubts": ["Some of these results are doubtful; see the notes after them."], "sort": "scission of its Hf–I bond", "lengths_at_its_top_Å": {"Hf–I, parting": 4.06}, "bader_charge_of_the_gas's_atoms_at_its_end_e": -0.66, "reaction_energy_eV": {"r²SCAN+rVV10": -5.5, "rev-vdW-DF2": -4.94, "optB88-vdW": -4.68, "spread": "0.82 eV (15%)"}, "vibrations": "calculated", "log10_prefactor_per_second_at_250_C": 12.3, "notes_on_the_results": {"doubts": ["By r²SCAN+rVV10 at 250 °C its product mostly falls back, so its rate rests on the assumed further step, and would be higher if that is quicker, as when its parts move apart on the metal or one of them desorbs."]}}}, "SiO₂": {"cell": "1.45 nm², 101 atoms before the gas, 1×1 k-points and 540 eV", "whole_molecule": {"held_by": "2 bonds between its Hf and the face's O and 1 hydrogen bond between its I and the face's H", "shortest_distances_Å": {"its Hf to the face's O": 2.27, "its I to the face's H": 2.64}, "its_most_stretched_bond": "Hf–I, by 6%", "bader_charge_of_the_bound_molecule_e": -0.02, "binding_energy_eV": {"r²SCAN+rVV10": -1.35, "rev-vdW-DF2": -1.09, "optB88-vdW": -1.35, "HSE06-D3(BJ)": -1.64, "ωB97M-V": -1.52, "spread": "0.55 eV (41%)"}, "vibrations": "calculated", "desorption": {"log10_prefactor_per_second_at_250_C": 18.6, "log10_rate_constant_per_second": {"r²SCAN+rVV10": [3.4, 6.3, 8.3], "rev-vdW-DF2": [6.5, 8.8, 10.4], "optB88-vdW": [3.4, 6.3, 8.3], "HSE06-D3(BJ)": [0.0, 3.5, 5.9], "ωB97M-V": [1.4, 4.7, 6.9], "spread": [6.5, 5.3, 4.5]}}}, "fastest_reaction_by_r²SCAN+rVV10_at_250_C": {"equation": "O–H* + HfI₄ → O–HfI₃* + HI", "sort": "exchange of its I with the face's O–H", "lengths_at_its_top_Å": {"O–H, parting": 1.35, "H–I, forming": 1.8, "Hf–O, forming": 2.02}, "reaction_energy_with_the_by_product_in_the_gas_eV": {"r²SCAN+rVV10": -0.58, "rev-vdW-DF2": -0.41, "optB88-vdW": -0.64, "HSE06-D3(BJ)": -0.67, "ωB97M-V": -0.8, "spread": "0.39 eV (67%)"}, "the_same_with_the_product_settled_to_a_lower_form_which_the_rates_do_not_use_eV": {"r²SCAN+rVV10": -0.7, "rev-vdW-DF2": -0.58, "optB88-vdW": -0.75, "HSE06-D3(BJ)": -0.79, "ωB97M-V": -0.87, "spread": "0.29 eV (41%)"}, "desorption_barrier_of_the_by_product_eV": {"r²SCAN+rVV10": 0.32, "rev-vdW-DF2": 0.29, "optB88-vdW": 0.37, "HSE06-D3(BJ)": 0.41, "ωB97M-V": 0.3, "spread": "0.12 eV (38%)"}, "vibrations": "calculated", "log10_prefactor_per_second_at_250_C": 13.8}}}, "inhibitor_on_the_clean_surfaces": {"W(110)": {"cell": "1.13 nm², 64 atoms before the gas, 3×3 k-points and 510 eV", "whole_molecule": {"held_by": "1 bond between its N and the face's W", "shortest_distances_Å": {"its N to the face's W": 2.41}, "its_most_stretched_bond": "Si–N, by 6%", "bader_charge_of_the_bound_molecule_e": -0.08, "binding_energy_eV": {"r²SCAN+rVV10": -1.38, "rev-vdW-DF2": -1.11, "optB88-vdW": -1.14, "spread": "0.27 eV (20%)"}, "vibrations": "calculated", "desorption": {"log10_prefactor_per_second_at_250_C": 19.1, "log10_rate_constant_per_second": {"r²SCAN+rVV10": [3.1, 6.2, 8.3], "rev-vdW-DF2": [6.4, 8.8, 10.5], "optB88-vdW": [6.1, 8.6, 10.2], "spread": [3.3, 2.6, 2.2]}}}, "fastest_reaction_by_r²SCAN+rVV10_at_250_C": {"equation": "SiMe₃(NMe₂) → C₅H₁₄NSi* + H*, by C–H scission", "doubts": ["Some of these results are doubtful; see the notes after them."], "sort": "scission of one of its C–H bonds", "lengths_at_its_top_Å": {"C–H, parting": 1.39}, "bader_charge_of_the_gas's_atoms_at_its_end_e": -1.13, "reaction_energy_eV": {"r²SCAN+rVV10": -2.61, "rev-vdW-DF2": -2.16, "optB88-vdW": -2.03, "spread": "0.58 eV (22%)"}, "vibrations": "calculated", "log10_prefactor_per_second_at_250_C": 12.1, "notes_on_the_results": {"doubts": ["Its reaction energy is that of a lower form of the product, to which no way was calculated."]}}, "other_reactions": [{"equation": "SiMe₃(NMe₂) → SiMe₃* + NMe₂*", "doubts": ["Some of these results are doubtful; see the notes after them."], "r²SCAN+rVV10": {"reaction_energy_eV": -2.57}, "notes_on_the_results": {"doubts": ["No path was found.", "On its path the molecule comes near its periodic image, so the values include that contact."]}}]}, "SiO₂": {"cell": "1.45 nm², 101 atoms before the gas, 1×1 k-points and 540 eV", "whole_molecule": {"held_by": "1 hydrogen bond between its N and the face's H", "shortest_distances_Å": {"its N to the face's H": 1.61}, "its_most_stretched_bond": "Si–N, by 3%", "bader_charge_of_the_bound_molecule_e": 0.12, "binding_energy_eV": {"r²SCAN+rVV10": -1.08, "rev-vdW-DF2": -1.06, "optB88-vdW": -1.3, "HSE06-D3(BJ)": -1.18, "ωB97M-V": -1.06, "spread": "0.24 eV (22%)"}, "vibrations": "calculated", "desorption": {"log10_prefactor_per_second_at_250_C": 18.4, "log10_rate_constant_per_second": {"r²SCAN+rVV10": [6.5, 8.8, 10.3], "rev-vdW-DF2": [6.8, 9.0, 10.5], "optB88-vdW": [4.0, 6.7, 8.6], "HSE06-D3(BJ)": [5.4, 7.9, 9.6], "ωB97M-V": [6.9, 9.1, 10.6], "spread": [2.9, 2.4, 2.0]}}}, "fastest_reaction_by_r²SCAN+rVV10_at_250_C": {"equation": "O–H* + SiMe₃(NMe₂) → O–SiMe₃* + HNMe₂", "doubts": ["Some of these results are doubtful; see the notes after them."], "sort": "exchange of its NMe₂ with the face's O–H", "lengths_at_its_top_Å": {"O–H, parting": 2.16, "H–N, forming": 1.02, "Si–O, forming": 1.93}, "reaction_energy_with_the_by_product_in_the_gas_eV": {"r²SCAN+rVV10": -0.99, "rev-vdW-DF2": -0.92, "optB88-vdW": -1.02, "HSE06-D3(BJ)": -1.01, "ωB97M-V": -1.0, "spread": "0.10 eV (10%)"}, "desorption_barrier_of_the_by_product_eV": {"r²SCAN+rVV10": 0.51, "rev-vdW-DF2": 0.47, "optB88-vdW": 0.66, "HSE06-D3(BJ)": 0.54, "ωB97M-V": 0.54, "spread": "0.19 eV (37%)"}, "vibrations": "calculated", "log10_prefactor_per_second_at_250_C": 12.1, "notes_on_the_results": {"doubts": ["An approximate top stands in for its transition state, so its rate is rough.", "Its top is a saddle that a separate search of ours found, and wasn't converged again here."]}}}}, "inhibitor_layers": {"W(110)": {"form": "a layer of SiC₅H₁₄N from SiMe₃(NMe₂), held by C–W and N–W bonds (SiMe₃(NMe₂) → SiC₅H₁₄N* + ½ H₂)", "molecules_in_the_cell": 3, "molecules_per_nm2": 2.0, "height_Å": 5.4, "bonds_to_the_face": {"Si–W": {"for_each_molecule": 0.3, "mean_Å": 3.18}, "C–W": {"for_each_molecule": 2.3, "mean_Å": 2.36}, "N–W": {"for_each_molecule": 1.0, "mean_Å": 2.4}}, "share_of_the_face_hidden_from_above": 0.84, "widest_opening_from_above_Å": 1.4, "widest_opening_with_one_missing_Å": 7.0, "energy_of_adding_the_first_eV": {"r²SCAN+rVV10": -1.63, "rev-vdW-DF2": -1.39, "optB88-vdW": -1.34, "spread": "0.29 eV (18%)"}, "loss_by_heat": {"equation": "C₅H₁₄NSi* → CH₂* + C₄H₁₂NSi*", "doubts": ["Only the scission of one of each molecule's Si–C bonds was searched. Its other bonds may part far sooner.", "Some of these results are doubtful; see the notes after them."], "reaction_energy_eV": {"r²SCAN+rVV10": -0.3, "rev-vdW-DF2": -0.24, "optB88-vdW": -0.12, "spread": "0.18 eV (60%)"}, "vibrations": "calculated and estimated", "log10_rate_of_crossing_its_top_per_molecule_per_second": {"r²SCAN+rVV10": [10.7, 11.0, 11.3], "rev-vdW-DF2": [10.5, 10.9, 11.1], "optB88-vdW": [9.7, 10.2, 10.6], "spread": [1.0, 0.8, 0.7]}, "notes_on_the_results": {"doubts": ["By r²SCAN+rVV10 at 250 °C its product mostly falls back, so its rate of crossing is an upper limit on its decomposing by this path.", "In C₅H₁₄NSi* → CH₂* + C₄H₁₂NSi* nothing was followed to the gas. Its products lie where the path ended, which may be far above their lowest places. So the molecule may decompose nearly as fast as it crosses that top."]}}, "loss_by_H₂O": {"equation": "C₅H₁₄NSi* + H₂O → SiMe₃(NMe₂) + OH*", "doubts": ["Some of these results are doubtful; see the notes after them."], "reaction_energy_with_the_by_product_in_the_gas_eV": {"r²SCAN+rVV10": 0.43, "rev-vdW-DF2": 0.32, "optB88-vdW": 0.3, "spread": "0.13 eV (30%)"}, "the_same_with_the_product_settled_to_a_lower_form_which_the_rates_do_not_use_eV": {"r²SCAN+rVV10": 0.1, "rev-vdW-DF2": 0.02, "optB88-vdW": 0.02, "spread": "0.08 eV (80%)"}, "vibrations": "calculated", "log10_rate_per_molecule_per_second": {"r²SCAN+rVV10": [-1.4, -0.8, -0.4], "rev-vdW-DF2": [-1.6, -1.0, -0.5], "optB88-vdW": [-0.6, -0.1, 0.2], "spread": [1.0, 0.9, 0.7]}, "notes_on_the_results": {"doubts": ["The layer is crowded, in that its weakest molecule gains 0.3 eV less than a lone one in r²SCAN+rVV10. Any one molecule's loss can relieve that, so a fast loss may only thin the layer."]}}}, "SiO₂": {"form": "a layer of SiC₃H₉ from SiMe₃(NMe₂), held by Si–O bonds, in place of some of the face's H (SiMe₃(NMe₂) + H* → SiC₃H₉* + C₂H₇N)", "molecules_in_the_cell": 4, "molecules_per_nm2": 2.8, "height_Å": 3.1, "bonds_to_the_face": {"Si–O": {"for_each_molecule": 1.0, "mean_Å": 1.67}}, "share_of_the_face_hidden_from_above": 0.79, "widest_opening_from_above_Å": 3.2, "widest_opening_with_one_missing_Å": 5.1, "face's_protons_left_in_the_cell": {"O–H": 2}, "energy_of_adding_the_first_eV": {"r²SCAN+rVV10": -1.06, "rev-vdW-DF2": -0.97, "optB88-vdW": -1.11, "HSE06-D3(BJ)": -1.12, "ωB97M-V": -1.06, "spread": "0.15 eV (14%)"}, "loss_by_heat": {"equation": "C₃H₉OSi* + H* → C₃H₁₀OSi", "doubts": ["Some of these results are doubtful; see the notes after them."], "reaction_energy_with_the_by_product_in_the_gas_eV": {"r²SCAN+rVV10": 2.16, "rev-vdW-DF2": 1.95, "optB88-vdW": 2.21, "HSE06-D3(BJ)": 2.31, "ωB97M-V": 2.17, "spread": "0.36 eV (17%)"}, "vibrations": "calculated and estimated", "log10_rate_per_molecule_per_second": {"r²SCAN+rVV10": [-5.6, -1.4, 1.1], "rev-vdW-DF2": [-3.7, -0.4, 1.9], "optB88-vdW": [-6.0, -1.5, 1.2], "HSE06-D3(BJ)": [-7.2, -2.5, 0.2], "ωB97M-V": [-5.7, -1.7, 0.8], "spread": [3.5, 2.1, 1.7]}, "notes_on_the_results": {"doubts": ["Its top has no imaginary vibration among the atoms that were moved, so it's very flat, or needs more of the face to move.", "A path with a saddle 0.28 eV lower was passed over, for its poorer product or its other stages.", "The step C₃H₉OSi* + H* → C₃H₁₀OSi uses up a cell's 2 remaining acidic H, so by itself it can take at most 2 of its 4 molecules, and only thins the layer.", "The layer is crowded, in that its weakest molecule gains 0.4 eV less than a lone one in r²SCAN+rVV10. Any one molecule's loss can relieve that, so a fast loss may only thin the layer."]}}, "loss_by_H₂O": {"equation": "C₃H₉Si* + H₂O → C₃H₁₀OSi + H*", "doubts": ["Some of these results are doubtful; see the notes after them."], "reaction_energy_with_the_by_product_in_the_gas_eV": {"rev-vdW-DF2": 0.29, "optB88-vdW": 0.51, "HSE06-D3(BJ)": 0.46, "ωB97M-V": 0.45}, "vibrations": "calculated", "log10_rate_per_molecule_per_second": {"rev-vdW-DF2": [-12.5, -9.8], "HSE06-D3(BJ)": [-14.0, -11.0, -9.0], "ωB97M-V": [-13.4, -10.5, -8.6]}, "notes_on_the_results": {"doubts": ["The layer is crowded, in that its weakest molecule gains 0.4 eV less than a lone one in r²SCAN+rVV10. Any one molecule's loss can relieve that, so a fast loss may only thin the layer."]}}}}, "precursor_on_a_full_layer": {"W(110)": {"note": "These take the layer as given, though r²SCAN+rVV10 doesn't show it to stay at 150 or 250 or 350 °C.", "whole_molecule": {"held_by": "no bond or hydrogen bond, going by distances", "shortest_distances_Å": {"its I to an inhibitor's H": 3.14}, "height_of_its_Hf_above_the_undisturbed_layer's_highest_heavy_atom_Å": 2.6, "bader_charge_of_the_bound_molecule_e": -0.13, "binding_energy_eV": {"r²SCAN+rVV10": -0.46, "rev-vdW-DF2": -0.41, "optB88-vdW": -0.63, "spread": "0.22 eV (48%)"}, "vibrations": "estimated", "desorption": {"log10_rate_constant_per_second": {"r²SCAN+rVV10": ["at once", "at once", "at once"], "rev-vdW-DF2": ["at once", "at once", "at once"], "optB88-vdW": [11.6, 12.8, "at once"]}}}, "other_reactions": [{"equation": "[C₅H₁₄NSi]* + HfI₄ → I* + [C₅H₁₄NSi]HfI₃*, where the inhibitor's group is in square brackets", "r²SCAN+rVV10": {"reaction_energy_eV": -0.56}, "notes_on_the_results": {"doubts": ["At 250 °C its product mostly falls back."]}}]}, "SiO₂": {"note": "These take the layer as given, though r²SCAN+rVV10 doesn't show it to stay at 350 °C.", "cell": "1.45 nm², with 149 atoms in the slab and its layer, 1×1 k-points and a cutoff of 540 eV", "whole_molecule": {"held_by": "no bond or hydrogen bond, going by distances", "shortest_distances_Å": {"its I to an inhibitor's H": 3.05}, "height_of_its_Hf_above_the_undisturbed_layer's_highest_heavy_atom_Å": 2.1, "bader_charge_of_the_bound_molecule_e": 0.04, "binding_energy_eV": {"r²SCAN+rVV10": -0.44, "rev-vdW-DF2": -0.37, "optB88-vdW": -0.63, "HSE06-D3(BJ)": -0.67, "ωB97M-V": -0.56, "spread": "0.30 eV (68%)"}, "vibrations": "estimated", "desorption": {"log10_rate_constant_per_second": {"r²SCAN+rVV10": ["at once", "at once", "at once"], "rev-vdW-DF2": ["at once", "at once", "at once"], "optB88-vdW": [11.6, 12.8, "at once"], "HSE06-D3(BJ)": [11.1, 12.4, "at once"], "ωB97M-V": [12.5, "at once", "at once"]}}}, "fastest_reaction_by_r²SCAN+rVV10_at_250_C": {"equation": "O–H* + HfI₄ → O–HfI₃* + HI", "doubts": ["Some of these results are doubtful; see the notes after them."], "sort": "exchange of its I with the face's O–H", "lengths_at_its_top_Å": {"O–H, parting": 1.27, "H–I, forming": 1.83, "Hf–O, forming": 2.07}, "reaction_energy_with_the_by_product_in_the_gas_eV": {"r²SCAN+rVV10": 1.13, "rev-vdW-DF2": 1.28, "optB88-vdW": 1.02, "HSE06-D3(BJ)": 0.9, "ωB97M-V": 0.77, "spread": "0.51 eV (45%)"}, "desorption_barrier_of_the_by_product_eV": "The products lie under 0.1 eV higher apart than where the path ended, which may be a strained state.", "vibrations": "from the clean face and estimated", "log10_prefactor_per_second_at_250_C": 13.0, "notes_on_the_results": {"doubts": ["Its saddle wasn't followed down to the reactants and the products."]}}, "other_reactions": [{"equation": "O–[C₃H₉Si]* + HfI₄ → O–HfI₃* + [C₃H₉Si]I, where the inhibitor's group is in square brackets", "r²SCAN+rVV10": {"reaction_energy_with_the_by_product_in_the_gas_eV": -0.41}}]}}, "precursor_on_a_layer_with_one_molecule_missing": {"W(110)": {"note": "These take the layer as given, though r²SCAN+rVV10 doesn't show it to stay at 150 or 250 or 350 °C.", "whole_molecule": {"held_by": "bonding of its Hf to the face's W and bonding of its I to the face's W", "shortest_distances_Å": {"its I to the face's W": 2.84, "its Hf to the face's W": 2.73}, "height_of_its_Hf_above_the_undisturbed_layer's_highest_heavy_atom_Å": -2.6, "bader_charge_of_the_bound_molecule_e": -0.72, "binding_energy_eV": {"r²SCAN+rVV10": -4.85, "rev-vdW-DF2": -4.31, "optB88-vdW": -4.14, "spread": "0.71 eV (15%)"}, "vibrations": "estimated", "desorption": {"log10_prefactor_per_second_at_250_C": 18.8, "log10_rate_constant_per_second": {"r²SCAN+rVV10": [-38.2, -27.3, -19.9], "rev-vdW-DF2": [-31.8, -22.1, -15.5], "optB88-vdW": [-29.8, -20.5, -14.2], "spread": [8.4, 6.8, 5.7]}}}, "reactions": "No further reaction was searched, since in the learned potential the precursor reacts freely with the face itself. The products of scission of its Hf–I bond didn't keep their bonds as DFT relaxed them."}, "SiO₂": {"note": "These take the layer as given, though r²SCAN+rVV10 doesn't show it to stay at 350 °C.", "cell": "1.45 nm², with 137 atoms in the slab and its layer, 1×1 k-points and a cutoff of 540 eV", "whole_molecule": {"held_by": "bonding of its Hf to the face's O", "shortest_distances_Å": {"its Hf to the face's O": 2.31}, "height_of_its_Hf_above_the_undisturbed_layer's_highest_heavy_atom_Å": 0.0, "bader_charge_of_the_bound_molecule_e": 0.05, "binding_energy_eV": {"r²SCAN+rVV10": -0.7, "rev-vdW-DF2": -0.48, "optB88-vdW": -0.8, "HSE06-D3(BJ)": -1.02, "ωB97M-V": -0.97, "spread": "0.54 eV (77%)"}, "vibrations": "estimated", "desorption": {"log10_prefactor_per_second_at_250_C": 18.2, "log10_rate_constant_per_second": {"r²SCAN+rVV10": [9.3, 11.0, 12.1], "rev-vdW-DF2": [12.0, "at once", "at once"], "optB88-vdW": [8.1, 10.0, 11.3], "HSE06-D3(BJ)": [5.5, 7.9, 9.5], "ωB97M-V": [6.1, 8.5, 10.0], "spread": [6.5, null, null]}}}, "fastest_reaction_by_r²SCAN+rVV10_at_250_C": {"equation": "O–H* + HfI₄ → O–HfI₃* + HI", "sort": "exchange of its I with the face's O–H", "lengths_at_its_top_Å": {"O–H, parting": 1.43, "H–I, forming": 1.77, "Hf–O, forming": 2.1}, "reaction_energy_with_the_by_product_in_the_gas_eV": {"r²SCAN+rVV10": 0.01, "rev-vdW-DF2": 0.08, "optB88-vdW": -0.18, "HSE06-D3(BJ)": -0.22, "ωB97M-V": -0.25, "spread": "0.33 eV"}, "desorption_barrier_of_the_by_product_eV": {"r²SCAN+rVV10": 0.4, "rev-vdW-DF2": 0.3, "optB88-vdW": 0.4, "HSE06-D3(BJ)": 0.46, "ωB97M-V": 0.42, "spread": "0.16 eV (40%)"}, "vibrations": "calculated and from the clean face and estimated", "log10_prefactor_per_second_at_250_C": 13.1}, "other_reactions": [{"equation": "O–[C₃H₉Si]* + HfI₄ → O–HfI₃* + [C₃H₉Si]I, where the inhibitor's group is in square brackets", "doubts": ["Some of these results are doubtful; see the notes after them."], "r²SCAN+rVV10": {"reaction_energy_with_the_by_product_in_the_gas_eV": -0.4}, "notes_on_the_results": {"doubts": ["Its saddle wasn't followed down to the reactants and the products."]}}]}}, "comparison": {"about": "These are calculated steps on ideal slabs, and no forecast of whether or where a film grows, even where the methods agree. A rule that we built on such steps called 22 of 50 published cases of selective deposition rightly (44%), where always saying “no selectivity” gets 25. What follows comes from the same states as the rates above. The precursor's uptake is how often an empty site gains it for at least a second. Where the bound molecule stays that long, every collision is assumed to count, less any that a calculated saddle before that state turns back. Otherwise it's the collisions times the chance of its likeliest reaction that leaves its central atom there. It has a range where a product can fall back or carry that atom off, or where the whole molecule, if it ignored its neighbours, would fill most sites but leaves within a second, as the further step that uses that state up takes a second or no time. Where r²SCAN+rVV10 has a by-product leave within that second, its calculated exit is the further step, and gives no range. By our own criterion the inhibitor stays where a lone molecule takes the layer's form within 100 s at 100 Pa, and then can't return to the gas within a second. A form that loses an H to a metal, or an acidic one to a bare metallic nitride's N or a metal's adsorbed O (whose hop to the metal is assumed), stays instead unless it's over 0.2 eV uphill in free energy, with that H adsorbed or gone as H₂ at 0.1 Pa, and always where we lack the H's energy. The layer is then taken to be complete, unless heat removes one of its molecules, or takes one over the top of a scission on a metal (other than a β hydrogen's), within a second, which may only thin it, and the precursor then has no rate. Nor has it where a form that wouldn't last crosses such a top, or loses one of two fragments other than H, sooner than it returns to the gas. Otherwise, where no form stays the surface is taken to be clean, though a few molecules may still break there, and where only another form does, whose layer wasn't calculated, the precursor has no rate. A layer is full by our own cut-off on what a further molecule gains, and a missing molecule's site is as it was before the inhibitor came. Further bonds, cross-links and reactions of a molecule's leftover ligands are left out, and only a few sorts of loss were searched. A form that has given off a by-product is assumed not to return, though on a hydroxylated oxide it might, by taking a neighbouring OH's proton.", "the_inhibitor's_fate": {"W(110)": {"note": "These leave out a possible way of decomposing, which wasn't searched.", "r²SCAN+rVV10": ["thins or decomposes", "thins or decomposes", "thins or decomposes"], "rev-vdW-DF2": ["thins or decomposes", "thins or decomposes", "thins or decomposes"], "optB88-vdW": ["thins or decomposes", "thins or decomposes", "thins or decomposes"]}, "SiO₂": {"r²SCAN+rVV10": ["stays", "stays", "is thinned by heat"], "rev-vdW-DF2": ["stays", "stays", "is thinned by heat"], "optB88-vdW": ["stays", "stays", "is thinned by heat"], "HSE06-D3(BJ)": ["stays", "stays", "is thinned by heat"], "ωB97M-V": ["stays", "stays", "is thinned by heat"]}}, "log10_of_the_precursor's_uptake_on_W(110)_over_that_on_SiO₂": {"without the inhibitor": {"r²SCAN+rVV10": [0.0, 0.0, 0.0], "rev-vdW-DF2": [0.0, 0.0, 0.2], "optB88-vdW": [0.0, 0.0, 0.0], "spread": [0.0, 0.0, 0.2]}}, "at_250_C": {"the inhibitor": "By r²SCAN+rVV10, on W(110) the inhibitor thins or decomposes, and on SiO₂ it stays. On W(110) heat breaks up a better-held molecule of the layer in very roughly 10^-11 s (C₅H₁₄NSi* → CH₂* + C₄H₁₂NSi*, -0.3 eV), though its fragments may rejoin. What that leaves can differ from the calculated gap. On W(110) H₂O removes a better-held molecule of the layer in about 10^1 s (C₅H₁₄NSi* + H₂O → SiMe₃(NMe₂) + OH*, +0.4 eV), which may only thin it, as it's crowded. What that leaves can differ from the calculated gap. On SiO₂ the inhibitor's own barrier is rough, as its top is no saddle. On SiO₂ heat removes a better-held molecule of the layer in very roughly 10^1 s (C₃H₉OSi* + H* → C₃H₁₀OSi, +2.2 eV), but that uses up the acidic H, and so only thins it. What that leaves can differ from the calculated gap. On SiO₂ one more molecule would still lower the free energy, by about 0.5 eV. On SiO₂ our full layer is denser than most measured trimethylsilyl layers on silica, so a real one may block far less.", "without the inhibitor": "By r²SCAN+rVV10, on W(110) the precursor binds by 5.5 eV and stays, and is assumed to be taken up at every collision, which is an upper limit, as any barrier on its way in is left out. On SiO₂ the precursor is taken up by reacting (O–H* + HfI₄ → O–HfI₃* + HI), at about 10^4 s⁻¹. Its calculated uptake is within tenfold on the two by all 3 methods. It's over 1 s⁻¹ on both by all 3 methods."}}, "run_times": {"about": "Measured hours of all the calculations that this pair draws on, most of which other records share. A card is a GPU.", "programs": ["dft", "dft", "PET-MAD-S 1.6.0", "simple-dftd3 1.7"], "r²SCAN+rVV10": {"core_hours": 1308.73}, "rev-vdW-DF2": {"core_hours": 128.37}, "optB88-vdW": {"core_hours": 131.32}, "HSE06-D3(BJ)": {"core_hours": 4.04, "card_hours": 0.21}, "ωB97M-V": {"core_hours": 16.85, "card_hours": 0.43}, "searches, and other runs": {"core_hours": 411.35, "card_hours": 0.2}}}